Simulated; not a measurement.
{"formula": "HgSnSe", "space_group": "P3m1", "property": "Seebeck coefficient against doping and temperature", "of": {"carriers": "holes"}, "method": {"name": "Boltzmann equation at a constant relaxation time, on HSE06's bands with spin–orbit coupling, as our own script fitted them to its levels and r²SCAN's", "program": "The DFT code and BoltzTraP2 26.3.1", "known_error": "In our tests on five undoped semimetals at 300 K, it had the wrong sign in two, and missed the measured coefficients by 8 to 79 μV/K, while it gave another, Fe₂VAl, a false gap of about 1 eV. In later tests with the DFT code on ScAs and WSi₂, whose bands overlap by over 1 eV, it had the right signs, and missed their small coefficients by up to 7 μV/K. Our only test on a doped crystal whose bands overlap by over 0.1 eV in r²SCAN was Cu₃SbSe₄, which is really a semiconductor, and there it missed measured coefficients by up to 370 μV/K."}, "notes": ["BoltzTraP2 interpolated the bands from 554 k-points that symmetry leaves distinct, and misses further points near the edges by about 5 meV.", "Each mass is that of one parabolic band with as many holes and the same conductivity or Seebeck coefficient. Those are of the holes alone, and count the undoped crystal's own among them.", "The values without an axis are for grains of all orientations side by side.", "While one sign of carrier conducts, the coefficient depends on how the relaxation time changes with energy, and not on its length. The second set of values has scattering in proportion to the density of states, which in doped crystals missed measurements by more, nearly always falling short, and sometimes had the wrong sign. Among undoped semimetals it had the measured sign in CoSi, NbP, NbAs, TaAs and ScAs, but on r²SCAN's bands not in Fe₂VAl.", "Doping only moves the Fermi level in the static crystal's bands, which is crude at 10²¹ per cm³. Phonon drag and polarons are left out, and whether the crystal can be so doped or so heated isn't calculated."], "caution": "Some of these results are doubtful; see the notes after them.", "structure": {"cell": {"a": 4.23, "c": 5.324}, "sites": [["Hg", "1a", 0, 0, 0], ["Sn", "1b", "1/3", "2/3", 0.3514], ["Se", "1c", "2/3", "1/3", 0.6195]], "relaxed_in": "r²SCAN+rVV10", "starting_structure": "a calculated one from the Alexandria database"}, "values": {"net_doping_per_cm3": [1e+18, 1e+19, 1e+20, 1e+21], "seebeck_coefficient_microvolt_per_K": {"300 K": [-16, -16, -8, 24], "600 K": [-27, -26, -13, 43], "900 K": [-34, -33, -20, 53]}, "seebeck_coefficient_with_scattering_by_density_of_states_microvolt_per_K": {"300 K": [-5, -5, -5, 19], "600 K": [-6, -5, 2, 35], "900 K": [-1, -1, 7, 43]}, "seebeck_coefficient_by_axis_microvolt_per_K": {"a": {"300 K": [-1, 0, 7, 24], "600 K": [2, 3, 15, 45], "900 K": [2, 3, 16, 59]}, "c": {"300 K": [-41, -41, -36, 22], "600 K": [-72, -71, -63, 36], "900 K": [-90, -90, -82, 34]}}, "conductivity_over_relaxation_time_1e18_per_ohm_m_s": {"300 K": [47, 46, 45, 87], "600 K": [53, 53, 52, 87], "900 K": [64, 63, 62, 89]}, "conductivity_over_relaxation_time_by_axis_1e18_per_ohm_m_s": {"a": {"300 K": [43, 43, 43, 100], "600 K": [49, 49, 49, 100], "900 K": [58, 58, 59, 100]}, "c": {"300 K": [55, 54, 47, 59], "600 K": [63, 62, 56, 59], "900 K": [75, 74, 68, 62]}}, "undoped_seebeck_coefficient_microvolt_per_K": {"300 K": -16, "600 K": -27, "900 K": -34}, "undoped_seebeck_coefficient_with_scattering_by_density_of_states_microvolt_per_K": {"300 K": -5, "600 K": -6, "900 K": -2}, "undoped_seebeck_coefficient_by_axis_microvolt_per_K": {"a": {"300 K": -1, "600 K": 2, "900 K": 2}, "c": {"300 K": -41, "600 K": -72, "900 K": -90}}, "undoped_conductivity_over_relaxation_time_1e18_per_ohm_m_s": {"300 K": 47, "600 K": 53, "900 K": 64}, "undoped_conductivity_over_relaxation_time_by_axis_1e18_per_ohm_m_s": {"a": {"300 K": 43, "600 K": 49, "900 K": 58}, "c": {"300 K": 55, "600 K": 63, "900 K": 75}}, "undoped_carriers_of_each_sign_per_cm3": {"300 K": 1.9e+20, "600 K": 2.3e+20, "900 K": 2.9e+20}, "fermi_level_below_the_valence_band_top_eV": {"300 K": [0.16, 0.16, 0.19, 0.42], "600 K": [0.16, 0.17, 0.19, 0.42], "900 K": [0.17, 0.17, 0.19, 0.41]}, "conductivity_mass_in_electron_masses": {"300 K": [0.28, 0.28, 0.28, 0.32], "600 K": [0.29, 0.29, 0.29, 0.33], "900 K": [0.3, 0.3, 0.3, 0.33]}, "seebeck_mass_in_electron_masses": {"300 K": [0.72, 0.72, 0.75, 0.8], "600 K": [0.79, 0.79, 0.81, 0.8], "900 K": [0.81, 0.81, 0.82, 0.79]}, "highest_power_factor_over_relaxation_time_1e10_W_per_m_K2_s": {"300 K": 5.9, "600 K": 16, "900 K": 25}, "doping_at_that_power_factor_per_cm3": {"300 K": 7e+20, "600 K": 1e+21, "900 K": 1e+21}, "seebeck_coefficient_at_that_power_factor_microvolt_per_K": {"300 K": 29, "600 K": 44, "900 K": 53}, "overlap_of_these_bands_eV": 0.3}, "ground_state": {"method": "r²SCAN+rVV10", "program": "dft", "energy_above_hull_meV_per_atom": 82, "magnetic_order": "none"}, "notes_on_the_results": {"notes": ["The bands are r²SCAN's, corrected by a fit to HSE06's own levels at 62 k-points. Near the edges the fit misses a point that is left out of it by about 3 meV, on average.", "The bands have an overlap of 0.30 eV, against an overlap of 0.32 eV in r²SCAN with spin–orbit coupling. A narrow gap or an overlap can change much with the method, and these results with it.", "Within 0.3 eV of their top, the valence bands have maxima at a point near k = (0, 0.08, 0.06) (one valley, in one spin–orbit branch). Here k is in the reciprocal axes of the conventional cell. Valleys with a barrier of under 15 meV between them count as one. Where the coupling parts the spins, a valley that is named for a point may lie beside it.", "If the real crystal has a gap, even HSE06 may leave it too narrow or closed, since the structure was relaxed without one, which can move the bonds that set it.", "The undoped crystal's own electrons and holes change the coefficient by 10 μV/K or more up to 10²⁰ per cm³ at 300 K, up to 10²⁰ at 600 K and up to 10²¹ at 900 K, and the second set's often at heavier doping and lower temperature too. Those values, of which some even have their sign reversed, hang on the overlap, and on giving electrons and holes the same relaxation time.", "The undoped values hang on the overlap, and the coefficient above all on the assumption that electrons and holes have the same relaxation time.", "The highest power factor is sought among the dopings of 10¹⁷ to 10²¹ per cm³ that give the coefficient the carriers' own sign, and leave the Fermi level within 0.5 eV of the overlap. At 900 K it is still rising at one of those limits. At 300, 600 and 900 K its coefficient is under 100 μV/K in size, so the carriers' own conduction of heat would leave a poor thermoelectric.", "The remaining notes are on the crystal's structure and ground state.", "Another structure of this formula, one from Alexandria in space group Cmme, lies 39 meV per atom below the crystal.", "The ground state's bands, in r²SCAN+rVV10, touch or overlap only slightly, and that functional can close a real gap.", "Spin–orbit coupling takes the ground state's density of states at the Fermi level from 0.13 to 0.15 per eV per atom."]}, "run_times": {"this_property": ["r²SCAN single point, 2 runs (3 atoms): 5 s (144 k-points) and 23 s (3,159 k-points) on 4 vCPUs (AMD EPYC).", "r²SCAN single point with band energies, 4 runs (3 atoms, 486 k-points): from 8 s (bands at 35 k-points) to 30 s (bands at 887 k-points) on 4 vCPUs (AMD EPYC), summing to 63 s.", "r²SCAN+SOC single point with band energies, 5 runs (3 atoms, 800 k-points): from 11 s (bands at 60 k-points) to 19 s (bands at 129 k-points) on 16 vCPUs (AMD EPYC), summing to 75 s.", "r²SCAN+SOC single point with band energies (3 atoms, 800 k-points, bands at 17 k-points): 20 s on 4 vCPUs (AMD EPYC).", "Gaussian-process model of a hybrid's correction to the bands, 3 runs: 1 s each on 4 vCPUs (AMD EPYC), summing to 3 s.", "HSE06+SOC single point with band energies, 2 runs (3 atoms, 100 k-points, light settings): 75 s (bands at 25 k-points) and 83 s (bands at 20 k-points) on 16 vCPUs (AMD EPYC).", "BoltzTraP2, band interpolation and Boltzmann transport (3 atoms, 8 bands, 554 irreducible k-points): 11 s on 4 vCPUs (AMD EPYC).", "BoltzTraP2, band interpolation and search for valleys (3 atoms, 8 bands, 554 irreducible k-points): 7 s on 4 vCPUs (AMD EPYC).", "Together these used 71 vCPU-minutes."]}}